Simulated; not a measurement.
{"formula": "CaEuPb2", "space_group": "P4/mmm", "property": "electric field gradients and quadrupole couplings", "method": {"name": "r²SCAN", "program": "dft", "known_error": "In our tests on 74 crystals, none a known magnet or with a U, 83 quadrupole couplings lay typically 10% from the measured ones, but small ones can be far off, and in four salts with nearly degenerate d orbitals Fe's Mössbauer splittings were mostly 1.6 to 3 times too large."}, "notes": ["The gradients are for atoms at rest. Vzz is the tensor's principal value of largest size. A coupling is the size of eQVzz/h, for the isotope's tabulated quadrupole moment Q (Stone, IAEA, INDC(NDS)-0833, 2021).", "Spin–orbit coupling is left out, which can move the gradients at and beside Eu and Pb. In our tests it moved some heavy elements' by next to nothing, and Bi's in Bi₂Se₃ by over half.", "We haven't compared a gradient at Eu with measurement, so the known error doesn't cover it.", "We haven't compared a gradient at Pb with measurement, so the known error doesn't cover it.", "The gradients are those of the magnetic state, whose order, uneven filling of the orbitals or slight distortion can give a site a gradient or an asymmetry that the structure's symmetry forbids. Where it makes a site's atoms differ, the largest is given. An NQR line leaves out the hyperfine field of that order, which would split it.", "The remaining notes are on the crystal's structure and ground state.", "r²SCAN puts Eu's filled 4f levels too high, which narrows the gap of a compound of divalent Eu or closes it, and its volume can be 5% too small.", "r²SCAN can choose the wrong magnetic order in a metal."], "caution": "Some of these results are doubtful; see the notes after them.", "structure": {"cell": {"a": 5.128, "c": 4.619}, "sites": [["Ca", "1a", 0, 0, 0], ["Eu", "1c", 0.5, 0.5, 0], ["Pb", "2e", 0, 0.5, 0.5]], "relaxed_in": "r²SCAN", "starting_structure": "a calculated one from the Alexandria database"}, "values": {"sites": {"Ca": {"Vzz_1e21_V_per_m2": -0.92, "asymmetry": 0.0, "Vzz_axis": "along c", "isotope": "43Ca", "quadrupole_coupling_size_MHz": 0.911, "highest_NQR_line_MHz": 0.195}, "Eu": {"Vzz_1e21_V_per_m2": -6.58, "asymmetry": 0.0, "isotope": "151Eu", "quadrupole_coupling_size_MHz": 144, "highest_NQR_line_MHz": 43.1}, "Pb": {"Vzz_1e21_V_per_m2": -52.8, "asymmetry": 0.17}}}, "ground_state": {"method": "r²SCAN", "program": "dft", "energy_above_hull_meV_per_atom": 2, "magnetic_order": "antiferromagnetic"}, "notes_on_the_results": {"notes": ["At Eu and Pb, a coarser mesh of k-points may change the gradient by up to a quarter, or by 0.04 × 10²¹ V/m² where it is small."]}, "run_times": {"this_property": ["r²SCAN single point with electric field gradients, 2 runs (8 atoms, spin-polarised): 29 s (810 k-points) and 46 s (1,536 k-points) on 16 vCPUs (Intel Xeon)."]}}